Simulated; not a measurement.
{"formula": "BaEr2ZnO5", "space_group": "Pnma", "property": "relaxed structure and ground state", "method": {"name": "B3LYP", "program": "our DFT code", "in_general": "The crystal is relaxed with density functional theory in our DFT code, a plane-wave PAW code, using B3LYP, a hybrid functional that was fitted to molecules, with a fifth of exact exchange, with spin. DFT starts from a learned potential's guess (PET-MAD or PET-OMat) where that lies near the starting structure, and from the starting structure too where the guess goes far. A few collinear magnetic orders are tried wherever a moment survives, and the relaxation keeps the starting symmetry unless such an order lowers it. All this is at 0 K, for perfectly ordered crystals, without zero-point energy, spin–orbit coupling, a Hubbard U or long-range dispersion forces. Here r²SCAN relaxes each crystal first and searches its magnetic orders. B3LYP then relaxes it again on a coarser k-mesh, and its energy is corrected to the usual mesh by the change that r²SCAN shows between the two. In HSE06, where we tested it, that leaves an error of about 2 meV per atom in an insulator, and up to 20 in a metal. Where both functionals give a crystal no moments and a gap of over 0.15 eV, and r²SCAN shows that the coarser mesh displaces its structure, that is corrected in the same way.", "caveats": ["Holding 4f in the core can leave false steps in formation energy against La and Lu, which keep it in the valence. We haven't measured them in B3LYP. A frozen 4f shell overstates the lanthanides' contraction. In our r²SCAN tests against measured cells, insulators' volumes were typically 2% too large with Pr or Nd and 1 to 2% too small with Dy to Tm, against 0.5% too large with Y, La or Lu.", "Our PAW files hold the 4f electrons of Er in the core, as those of a trivalent ion, so its 4f moments and levels are left out unless a method treats that shell by name."]}, "notes": ["Er is calculated as trivalent, with its 4f electrons held in the core, so their moment and levels are left out. Its PAW file is pslibrary's, regenerated by Quantum ESPRESSO 7.5's atomic code with an added f projector that was set by agreement with VASP.", "Holding 4f in the core can leave false steps in formation energy against La and Lu, which keep it in the valence. We haven't measured them in B3LYP. A frozen 4f shell overstates the lanthanides' contraction. In our r²SCAN tests against measured cells, insulators' volumes were typically 2% too large with Pr or Nd and 1 to 2% too small with Dy to Tm, against 0.5% too large with Y, La or Lu."], "values": {"volume_Å3_per_atom": 13.94, "density_g_per_cm3": 8.17, "band_gap_eV": 5.09, "least_direct_gap_eV": 5.09, "magnetic_order_without_4f_moments": "none"}, "structure": {"cell": {"a": 12.348, "b": 5.717, "c": 7.107}, "sites": [["Ba", "4c", 0.1023, 0.25, 0.0781], ["Er", "4c", 0.2082, 0.25, 0.6184], ["Er", "4c", 0.4259, 0.25, 0.8988], ["Zn", "4c", 0.3509, 0.25, 0.3087], ["O", "4c", 0.3995, 0.25, 0.5755], ["O", "8d", 0.067, 0.5011, 0.6607], ["O", "8d", 0.2249, 0.0002, 0.358]], "relaxed_in": "B3LYP", "starting_structure": "a measured one from the Crystallography Open Database", "before_relaxation": {"space_group": "Pnma", "cell": {"a": 12.298, "b": 5.694, "c": 7.045}, "sites": [["Ba", "4c", 0.1011, 0.25, 0.0761], ["Er", "4c", 0.2076, 0.25, 0.6205], ["Er", "4c", 0.4256, 0.25, 0.9001], ["Zn", "4c", 0.3507, 0.25, 0.3073], ["O", "4c", 0.4003, 0.25, 0.5776], ["O", "8d", 0.0688, 0.505, 0.6744], ["O", "8d", 0.225, 0.003, 0.3607]]}}, "measured": ["Measured at an unlisted temperature: a = 12.298 Å, b = 5.694 Å and c = 7.045 Å (Kaduk et al., Journal of Research of the National Institute of Standards and Technology, 1999; COD 1521352). The relaxed volume is 1.7% larger. In the measured cell, the relaxed fractional coordinates put every atom within 0.11 Å of its measured place."], "notes_on_the_results": {"notes": ["Relaxed BaEr₂ZnO₅: space group Pnma, 36 atoms in the primitive cell, 13.94 Å³ per atom, 8.17 g/cm³", "Neighbours: Ba has 11 O at 2.73 to 3.32 Å and 1 Zn at 3.21 Å. Er1 and Er2 have 7 O at 2.28 to 2.38 Å and 1 Zn at 2.82 to 3.06 Å. Zn has 5 O (1 at 1.99, 2 at 2.04 and 2 at 2.14 Å) and 2 Er at 2.82 and 3.06 Å [ZnO₅ square pyramid]. O1 has 1 Zn at 1.99 Å, 2 Er at 2.32 and 2.38 Å and 3 Ba (1 at 2.73 and 2 at 2.86 Å). O2 and O3 have 1 Zn at 2.04 to 2.14 Å, 3 Er at 2.28 to 2.37 Å and 2 Ba at 2.88 to 3.32 Å. The shortest Er–Er distance is 3.35 Å, Ba–Er 3.52 Å and Ba–Ba 3.97 Å.", "Formation energy: −3.160 eV per atom, from bcc Ba (space group Im-3m), hcp Er (space group P6_3/mmc), hcp Zn (space group P6_3/mmc) and O₂ molecules.", "Magnetism: no moments. Er's 4f moment is left out, since its 4f electrons are held in the core.", "r²SCAN had relaxed the crystal to 13.45 Å³ per atom.", "Band gap (B3LYP): 5.09 eV, direct, at Γ. On this structure r²SCAN's gap is 3.64 eV, and direct."]}, "run_times": {"this_calculation": ["The learned potential PET-OMat, first guess at the structure, which DFT may not use (36 atoms): 7 s on 4 vCPUs (Intel Xeon).", "Our DFT code, r²SCAN single point, 3 runs (36 atoms): from 14 s (80 k-points) to 20 s (24 k-points, spin-polarised) on 16 vCPUs (AMD EPYC), summing to 49 s.", "Our DFT code, r²SCAN single point (36 atoms, 8 k-points): 12 s on 4 vCPUs (Intel Xeon).", "Our DFT code, r²SCAN relaxation (36 atoms, 24 k-points, 6 steps): 11 s on 16 vCPUs (AMD EPYC).", "Our DFT code, B3LYP relaxation (36 atoms, 8 k-points, 8 steps): 16 min on 16 vCPUs (Intel Xeon).", "Our DFT code, r²SCAN single point with band energies, 3 runs (36 atoms, 16 k-points): from 17 s (bands at 15 k-points) to 20 s (bands at 12 k-points) on 16 vCPUs (AMD EPYC), summing to 57 s.", "Our DFT code, r²SCAN single point with band energies (36 atoms, 16 k-points, bands at 6 k-points): 28 s on 4 vCPUs (Intel Xeon).", "Our DFT code, B3LYP single point with band energies (36 atoms, 18 k-points, bands at 3 k-points): 3.4 min on 16 vCPUs (AMD EPYC).", "Together these used 5.8 vCPU-hours."]}}